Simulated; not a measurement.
{"formula": "BaSb2F12", "space_group": "P-1", "property": "point defect", "of": {"defect": "interstitial F"}, "method": {"name": "HSE06 supercell at one k-point, with the atoms held where r²SCAN+rVV10 left them after a search in PBEsol, and corrected for its size", "program": "VASP 6.6.1, with our DFT code for the band gap and the permittivities, and pydefect 0.10.1 for the correction", "known_error": "This sort of defect wasn't checked systematically, but donors' levels deeper than 0.1 eV were 0.3 eV from measured ones on average, and anion vacancies' 0.5 eV."}, "notes": ["Charges from +1 to −1 were calculated, in a supercell of 60 atoms whose images lie 9.8 Å apart. There, at one mean-value k-point, away from Γ, VASP relaxed nine defect structures with PBEsol, and then, with r²SCAN+rVV10, the best at each charge that the defect held. A relaxation stops, often at its first step in the second functional, once it is predicted to gain under 4 meV more in the first or 8 meV in the second, and that gain is counted. One that runs out of steps may have up to 50 meV left. The size correction (after Kumagai and Oba) uses a static permittivity of 5.1 to 6.2 by axis.", "VASP then ran HSE06 on three of the defect's structures and on the perfect cell, with the atoms held. Those are the states that were stable in r²SCAN or might become so, and the hybrid hasn't tested any other charge. The valence-band top is the perfect cell's highest level, moved by r²SCAN's step from its k-point to the true top, and the gap of 7.4 eV is HSE06's by our DFT code. These values leave out spin–orbit coupling, which hardly changes the ground state's gap.", "Each charge's spin was chosen at a k-point that splits degenerate levels, and in PBEsol unless another came close there, so a higher one may be the true one. Only its likeliest places were calculated, so a lower one may have been missed. Only the nearest neighbours are listed, so longer bonds may be left out.", "The remaining notes are on the crystal's structure and ground state.", "The gap of a halide in r²SCAN+rVV10 is typically 25 to 35% too narrow, by our tests."], "caution": "Some of these results are doubtful; see the notes after them.", "structure": {"cell": {"a": 4.916, "b": 4.924, "c": 8.864, "alpha": 101.96, "beta": 91.98, "gamma": 96.94}, "sites": [["Ba", "1a", 0, 0, 0], ["Sb", "2i", 0.4023, 0.3105, 0.7181], ["F", "2i", 0.1253, 0.4637, 0.8501], ["F", "2i", 0.1724, 0.9657, 0.7027], ["F", "2i", 0.2405, 0.4017, 0.547], ["F", "2i", 0.3116, 0.8524, 0.3812], ["F", "2i", 0.3781, 0.336, 0.2176], ["F", "2i", 0.4593, 0.7797, 0.092]], "relaxed_in": "r²SCAN+rVV10", "starting_structure": "a calculated one from the Materials Project"}, "values": {"host_band_gap_eV": 7.38, "stable_charges": [1, 0, -1], "transition_levels": [{"charges": "+1/0", "above_valence_band_eV": 1.83, "below_conduction_band_eV": 5.55}, {"charges": "0/-1", "above_valence_band_eV": 2.85, "below_conduction_band_eV": 4.53}]}, "ground_state": {"method": "r²SCAN+rVV10", "program": "our DFT code", "energy_above_hull_meV_per_atom": 0, "magnetic_order": "none"}, "notes_on_the_results": {"notes": ["As the Fermi level rises through the gap, the defect's charge goes from +1 to 0, then −1. (+1/0) lies 1.83 eV above the valence-band top and 5.55 eV below the conduction-band bottom. (0/−1) lies 2.85 eV above the valence-band top and 4.53 eV below the conduction-band bottom.", "Counting from the valence-band top, the study from r²SCAN+rVV10's energies, in the same gap, has (+1/0) at 1.91 eV; (0/−1) at 3.00 eV.", "At a charge of −1, it has 1 Sb at 1.94 Å, 2 F at 2.29 Å and 1 Ba at 2.65 Å, and one F atom has moved 1.1 Å away from it. At a charge of 0, with one unpaired electron and 92% of the atoms' spin on two F, it has 2 F at 1.93 to 2.32 Å and 1 Sb at 2.02 Å, and one F atom has moved 1.0 Å away from it. At a charge of +1, it has 2 F at 1.68 Å.", "At a charge of 0, HSE06 leaves a force of 0.9 eV/Å, net of any in the perfect cell, on an atom, so that state might gain up to some tenths of an eV by relaxing.", "HSE06 often makes so wide a gap too narrow, by a few tenths of an eV or, in the widest, by over 2 eV, so levels may lie further from one edge or both than is given, and one just inside the true gap may be missed.", "The remaining notes are on the crystal's structure and ground state.", "The crystal's relaxation began in space group P1 with 15 atoms in the primitive cell, and ended within 0.03 Å of the higher symmetry of space group P-1."]}, "run_times": {"this_property": ["Our DFT code, r²SCAN single point (15 atoms, 48 k-points): 14 s on 4 vCPUs (AMD EPYC).", "Our DFT code, r²SCAN single point (15 atoms, 192 k-points): 14 s on 16 vCPUs (AMD EPYC).", "Our DFT code, r²SCAN single point with band energies, 2 runs (15 atoms): 9 s (96 k-points, bands at 4 k-points) and 17 s (48 k-points, bands at 184 k-points) on 16 vCPUs (AMD EPYC).", "Our DFT code, r²SCAN single point with band energies (15 atoms, 48 k-points, bands at 37 k-points): 22 s on 4 vCPUs (AMD EPYC).", "Our DFT code, HSE06 single point with band energies (15 atoms, 24 k-points, bands at 3 k-points): 69 s on 16 vCPUs (AMD EPYC).", "Our DFT code, r²SCAN DFPT Γ-point phonons, permittivity and Born charges with their ground state (15 atoms, 48 k-points, further k-points of its own for the field's response): 32 s on 16 vCPUs (AMD EPYC).", "pydefect, finite-size charge corrections, 11 runs: 2 to 3 s each on 4 vCPUs, summing to 29 s.", "Its runs, timed or not, include those on the perfect crystal, and the semilocal search for the defect's structures."]}}